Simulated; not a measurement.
{"formula": "NiPt4", "space_group": "I4/m", "property": "surface energy and work function", "of": {"face": "(1 1 0)", "terminations": ["Ni, with Pt at 0.84 Å beneath it as cut", "Pt, with Pt at 0.90 Å and Pt at 1.75 Å beneath it as cut"]}, "method": {"name": "r²SCAN on a slab", "program": "dft", "known_error": "In our r²SCAN tests on four faces of Fe and Ni, work functions were 0.25 to 1.0 eV too low, and Fe's mean surface energy matched measurement; other magnets' are untested."}, "notes": ["The slab was started in the crystal's magnetic order, and no other was tried at the face.", "The surface stress is rough: in our test on one face of a metal, it went from 0.8 to 1.9 N/m with the mesh and the thickness.", "The moments are sizes, for each element's outermost atoms, however deep those lie. Each is within a sphere whose radius is about 0.4 of its atom's shortest bond, so a change in that bond at the face changes the value by that alone.", "The cut breaks 35.7 Ni–Pt (2.72 to 2.74 Å) and 23.8 Pt–Pt (2.71 to 2.73 Å) bonds per nm², for the two new faces together.", "The slab's two sides differ, so its energy and stress are their means, and any pair of numbers is in the order of the terminations.", "The slab is bare and stoichiometric. A learned potential (PET-OMat) chose its cut and starting positions, from which r²SCAN relaxed it, with its middle held. A reconstruction may have been missed, and no other thickness was tried.", "The values leave out spin–orbit coupling.", "The remaining notes are on the crystal's structure and ground state.", "r²SCAN can give a metal moments that are too large, or that the real one lacks, and can choose the wrong order."], "caution": "Some of these results are doubtful; see the notes after them.", "values": {"mean_surface_energy_J_per_m2": 2.1, "work_function_eV": [4.74, 5.22], "mean_tensile_surface_stress_averaged_over_directions_N_per_m": 2.5, "outer_atoms_move_out_from_slab_middle_A": [{"Ni": -0.24}, {"Pt": -0.14}], "moment_within_spheres_of_topmost_atoms_μB": [{"Ni": 1.17, "Pt": 0.28}, {"Ni": 1.12, "Pt": 0.2}], "their_moment_within_spheres_in_the_crystal_μB": [{"Ni": 1.05, "Pt": 0.39}, {"Ni": 1.05, "Pt": 0.39}]}, "structure": {"cell": {"a": 6.119, "c": 3.883}, "sites": [["Ni", "2a", 0, 0, 0], ["Pt", "8h", 0.2023, 0.3963, 0]], "relaxed_in": "r²SCAN", "starting_structure": "a calculated one from the Alexandria database", "slab": {"atoms": 15, "thickness_A": 13.0, "surface_cell": {"a": 3.88, "b": 4.74, "gamma": 65.8}}}, "ground_state": {"method": "r²SCAN", "program": "dft", "energy_above_hull_meV_per_atom": 33, "magnetic_order": "ferromagnetic"}, "notes_on_the_results": {"notes": ["The crystal itself has a stress across the face that comes to 0.5 N/m, so the surface stress may be off by about as much.", "Another cut of this face gives 2.09 J/m²."]}, "run_times": {"this_property": ["The learned potential PET-OMat, first guess at the structure, which DFT may not use (5 atoms): 11 s on 4 vCPUs (Intel Xeon).", "The learned potential PET-OMat, screening and relaxations of candidate slabs, 3 runs (at most 96 atoms): from 30 s (1 face) to 2.3 min (15 faces) on 16 vCPUs (AMD EPYC), summing to 3.3 min.", "r²SCAN relaxation in a fixed cell (25 atoms, 40 k-points, spin-polarised, cell with vacuum, 5 steps): 6 s on one H100 GPU.", "r²SCAN relaxation in a fixed cell (20 atoms, 64 k-points, spin-polarised, cell with vacuum, 5 steps): 2.6 min on 16 vCPUs (AMD EPYC).", "r²SCAN single point (25 atoms, 96 k-points, spin-polarised, cell with vacuum): 8 s on one H100 GPU.", "r²SCAN single point, 2 runs (5 atoms, spin-polarised): 3.2 min (2,784 k-points) and 4.0 min (2,880 k-points) on 4 vCPUs.", "r²SCAN single point (20 atoms, 144 k-points, spin-polarised, cell with vacuum): 3.9 min on 16 vCPUs (Intel Xeon 6975P-C).", "r²SCAN relaxation in a fixed cell, 3 runs (spin-polarised, cell with vacuum): from 76 s (15 atoms, 100 k-points, 5 steps) to 4.7 min (40 atoms, 32 k-points, 6 steps) on 16 vCPUs (Intel Xeon), summing to 11 min.", "r²SCAN single point, 6 runs (spin-polarised): from 90 s (15 atoms, 196 k-points, cell with vacuum) to 6.0 min (40 atoms, 72 k-points, cell with vacuum) on 16 vCPUs (Intel Xeon), summing to 20 min.", "Together these used 11 vCPU-hours and 14 s of an H100.", "These runs were for 5 cuts of its faces together."]}}